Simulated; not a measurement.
{"formula": "BaHgSe2", "space_group": "Pmc2_1", "property": "relaxed structure and ground state", "method": {"name": "r²SCAN+D4", "program": "dft", "in_general": "The crystal is relaxed with density functional theory in a plane-wave PAW code, using r²SCAN+D4, with spin. That is r²SCAN, a meta-GGA functional, with the D4 correction for dispersion forces. DFT starts from a learned potential's guess (PET-MAD or PET-OMat) where that lies near the starting structure, and from the starting structure too where the guess goes far. A few collinear magnetic orders are tried wherever a moment survives, and the relaxation keeps the starting symmetry unless such an order lowers it. All this is at 0 K, for perfectly ordered crystals, without zero-point energy, spin–orbit coupling or a Hubbard U. D4 adds an attraction between pairs of atoms, whose strength goes by their elements, their numbers of neighbours and their estimated charges, and a term for triples. For many elements the pairs' strength can change abruptly with the number of neighbours, which put steps of up to 40 meV per atom in the energies of their measured crystals as we scaled the cells. Such steps turned up with Be, Na, Mg, K, Ca, Cr, Mn, Fe, Co, Ni, Rb, Sr, Tc, Ru, Pd, In, Sn, Cs, Ba, Eu, Re, Os, Tl and Pb, though seldom with some of them. Smaller ones, of up to about 7 meV per atom, also turned up with some of the other elements, most often Mo and W."}, "notes": ["The dispersion term of r²SCAN+D4 can change abruptly with an atom's number of neighbours. As we scaled measured crystals' cells, this put steps of up to 10 meV per atom in the energies of some with Ba. We didn't check this crystal or its elements' references for such a step. One could make its cell and energy wrong."], "values": {"volume_Å3_per_atom": 31.44, "density_g_per_cm3": 6.55, "formation_energy_eV_per_atom": -1.363, "band_gap_eV": 1.19, "least_direct_gap_eV": 1.23, "magnetic_order": "none"}, "structure": {"cell": {"a": 4.391, "b": 14.981, "c": 7.648}, "sites": [["Ba", "2a", 0, 0.1009, 0], ["Ba", "2a", 0, 0.3908, 0.3215], ["Hg", "2b", 0.5, 0.1425, 0.5074], ["Hg", "2b", 0.5, 0.3514, 0.8391], ["Se", "2a", 0, 0.225, 0.6199], ["Se", "2b", 0.5, 0.0167, 0.2761], ["Se", "2b", 0.5, 0.2607, 0.1098], ["Se", "2b", 0.5, 0.4696, 0.6126]], "relaxed_in": "r²SCAN+D4", "starting_structure": "a measured one from the Crystallography Open Database", "before_relaxation": {"space_group": "Pmc2_1", "cell": {"a": 4.358, "b": 14.881, "c": 7.59}, "sites": [["Ba", "2a", 0, 0.1017, 0], ["Ba", "2a", 0, 0.3917, 0.322], ["Hg", "2b", 0.5, 0.1423, 0.5058], ["Hg", "2b", 0.5, 0.3504, 0.8371], ["Se", "2a", 0, 0.2247, 0.6183], ["Se", "2b", 0.5, 0.0166, 0.2766], ["Se", "2b", 0.5, 0.2608, 0.1106], ["Se", "2b", 0.5, 0.4703, 0.612]]}}, "measured": ["Measured at 153 K: a = 4.358 Å, b = 14.881 Å and c = 7.590 Å (Li et al., Journal of the American Chemical Society, 2016; COD 4125072). The relaxed volume is 2.2% larger. In the measured cell, the relaxed fractional coordinates put every atom within 0.02 Å of its measured place."], "notes_on_the_results": {"notes": ["Relaxed BaHgSe₂: space group Pmc2_1, 16 atoms in the primitive cell, 31.44 Å³ per atom, 6.55 g/cm³", "Neighbours: Ba1 has 7 Se at 3.29 to 3.45 Å. Ba2 has 7 Se at 3.34 to 3.43 Å. Hg1 has 4 Se (1 at 2.59, 2 at 2.66 and 1 at 3.15 Å) [HgSe₄, with angles of 84, 98, 111 and 124°; 1 more Se at 3.52 Å]. Hg2 has 5 Se (2 at 2.48, 2 at 3.35 and 1 at 3.40 Å, the nearest two 168° apart). Se1 has 4 Hg (2 at 2.66 and 2 at 3.35 Å, the nearest two 111° apart) and 2 Ba at 3.37 and 3.45 Å. Se2 and Se4 have 2 Hg (1 at 2.48 to 2.59 and 1 at 3.15 to 3.40 Å) and 4 Ba at 3.29 to 3.43 Å. Se3 has 1 Hg at 2.48 Å and 4 Ba at 3.35 Å.", "Formation energy: −1.363 eV per atom, from bcc Ba (space group Im-3m), solid Hg (space group R-3m) and trigonal Se (space group P3_121).", "Magnetism: no moments survive from a start with parallel spins.", "Band gap (r²SCAN+D4): 1.19 eV, indirect, from a point near k = (0.05, 0, 0) to the zone-boundary point k = (0, 0.5, 0). At their nearest, the two edges' k-points lie 0.22 Å⁻¹ apart. The least direct gap is 1.23 eV, at the zone-boundary point k = (0, 0.5, 0). Here k is in the reciprocal axes of the conventional cell."]}, "run_times": {"this_calculation": ["r²SCAN+D4 single point, 2 runs (16 atoms): 39 s (24 k-points, spin-polarised) and 45 s (80 k-points) on 4 vCPUs (AMD EPYC).", "r²SCAN+D4 relaxation (16 atoms, 24 k-points, 8 steps): 14 s on 16 vCPUs (AMD EPYC).", "r²SCAN+D4 single point with band energies (16 atoms, 24 k-points, bands at 44 k-points): 33 s on 16 vCPUs (Intel Xeon).", "r²SCAN+D4 single point with band energies, 2 runs (16 atoms, 24 k-points): 30 s (bands at 8 k-points) and 59 s (bands at 7 k-points) on 4 vCPUs.", "Together these used 24 vCPU-minutes."]}}